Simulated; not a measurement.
{"formula": "Sr6SnO8", "space_group": "Fm-3m", "property": "point defect", "of": {"defect": "N on O's site", "site": ["O", "24e", 0.2105, 0, 0]}, "method": {"name": "HSE06 supercell at one k-point, with the atoms held where r²SCAN left them after a search in PBEsol, and corrected for its size", "program": "VASP 6.6.1, with our DFT code for the band gap and the permittivities, and pydefect 0.10.1 for the correction"}, "notes": ["The remaining notes are on the crystal's structure and ground state.", "The gap in r²SCAN is typically 20 to 30% too narrow, by our tests."], "caution": "Some of these results are doubtful; see the notes after them.", "values": {"host_band_gap_eV": 3.97, "stable_charges": [3, 2, 0, -1], "further_charges_may_be_stable": true, "transition_levels": [{"charges": "+3/+2", "above_valence_band_eV": 1.27, "below_conduction_band_eV": 2.7}, {"charges": "+2/0", "above_valence_band_eV": 1.4, "below_conduction_band_eV": 2.56}, {"charges": "0/-1", "above_valence_band_eV": 2.58, "below_conduction_band_eV": 1.38}]}, "structure": {"cell": {"a": 10.135}, "sites": [["Sr", "24d", 0, 0.25, 0.25], ["Sn", "4a", 0, 0, 0], ["O", "8c", 0.25, 0.25, 0.25], ["O", "24e", 0.2105, 0, 0]], "relaxed_in": "r²SCAN", "starting_structure": "a calculated one, made by putting other elements into a structure from the Materials Project or the Crystallography Open Database and relaxing it with the learned potential PET-OMat"}, "ground_state": {"method": "r²SCAN", "program": "our DFT code", "energy_above_hull_meV_per_atom": 31, "magnetic_order": "none"}, "notes_on_the_results": {"notes": ["Charges from +3 to −1 were calculated, in a supercell of 60 atoms whose images lie 10.1 Å apart. There, at one mean-value k-point, away from Γ, VASP relaxed 21 defect structures with PBEsol, and then, with r²SCAN, the best at each charge that the defect held. A relaxation stops, often at its first step in the second functional, once it is predicted to gain under 4 meV more in the first or 8 meV in the second, and that gain is counted. One that runs out of steps may have up to 50 meV left. The size correction (after Kumagai and Oba) uses a static permittivity of 12.1. Of two sites it is on the one that is lowest at a charge of −1, by 0.39 eV in PBEsol. Its other charges were started only there, and on another site its levels may differ.", "VASP then ran HSE06 on five of the defect's structures and on the perfect cell, with the atoms held. Those are the states that were stable in r²SCAN or might become so, and the hybrid hasn't tested any other charge. The valence-band top is the perfect cell's highest level, moved by r²SCAN's step from its k-point to the true top, and the gap of 4.0 eV is HSE06's by our DFT code. These values leave out spin–orbit coupling, which hardly changes the ground state's gap.", "As the Fermi level rises through the gap, the defect's charge goes from +3 to +2, then 0, then −1. (+3/+2) lies 1.27 eV above the valence-band top and 2.70 eV below the conduction-band bottom. (+2/0) lies 1.40 eV above the valence-band top and 2.56 eV below the conduction-band bottom. It takes more than one electron at once, but there the charge +1 lies 0.08 eV higher, so near that a negative U isn't shown. (0/−1) lies 2.58 eV above the valence-band top and 1.38 eV below the conduction-band bottom.", "Counting from the valence-band top, the study from r²SCAN's energies, in the same gap, has (+3/+1) at 1.20 eV; (+1/0) at 1.38 eV; (0/−1) at 2.63 eV.", "At a charge of −1, it has 1 Sn at 2.09 Å and 4 Sr at 2.54 Å, where O had 1 Sn at 2.13 Å and 4 Sr at 2.57 Å. At a charge of 0, with one unpaired electron and 81% of the atoms' spin on one N, it has 1 Sn at 2.16 Å and 4 Sr at 2.59 to 2.63 Å, where O had 1 Sn at 2.13 Å and 4 Sr at 2.57 Å. At a charge of +2, with one unpaired electron and 86% of the atoms' spin on one N and one O, it has 1 O at 1.38 Å, 1 Sn at 2.06 Å and 1 Sr at 2.39 Å, where O had 1 Sn at 2.13 Å and 4 Sr at 2.57 Å (of which 3 Sr are now 3.31 to 4.36 Å away), and lies 1.9 Å off the site. At a charge of +3, with two unpaired electrons and 94% of the atoms' spin on one N and one O, it has 1 O at 1.26 Å and 1 Sr at 2.60 Å, where O had 1 Sn at 2.13 Å and 4 Sr at 2.57 Å (of which 3 Sr are now 4.37 to 5.57 Å away and 1 Sn is now 2.67 Å away), and lies 3.1 Å off the site, and one O atom has moved 1.5 Å away from the defect's site.", "At a charge of +3, HSE06 leaves a force of 0.8 eV/Å, net of any in the perfect cell, on an atom, so that state might gain up to some tenths of an eV by relaxing.", "No charge more positive than +3 was calculated, though it may reach one, so a level may be missing. Each charge's spin was chosen at a k-point that splits degenerate levels, and in PBEsol unless another came close there, so a higher one may be the true one. At a charge of +3 it has moved so far that it is really an interstitial beside a vacancy. Only the nearest neighbours are listed, so longer bonds may be left out.", "HSE06 often makes so wide a gap too narrow, by a few tenths of an eV or, in the widest, by over 2 eV, so levels may lie further from one edge or both than is given, and one just inside the true gap may be missed."], "on_the_method": {"known_error": "Only two deep acceptors' levels were checked, which were 0.06 and 0.13 eV deeper than measured."}}, "run_times": {"this_property": ["Our DFT code, r²SCAN single point (15 atoms, 4×4×4 k-mesh): 11 s on 4 vCPUs (Intel Xeon 6975P-C).", "Our DFT code, HSE06 single point (15 atoms, 4×4×4 k-mesh): 19 s on 16 vCPUs (Intel Xeon 6975P-C).", "Our DFT code, r²SCAN single point with band energies (15 atoms, 4×4×4 k-mesh, bands at 4 k-points): 7 s on 4 vCPUs (Intel Xeon Platinum 8488C).", "Our DFT code, r²SCAN DFPT Γ-point phonons, permittivity and Born charges with their ground state (15 atoms, 4×4×4 k-mesh, further k-points of its own for the field's response): 35 s on 16 vCPUs (AMD EPYC).", "pydefect, finite-size charge corrections, 26 runs: 2 to 4 s each on 4 vCPUs, summing to 65 s.", "Its runs, timed or not, include those on the perfect crystal, and the semilocal search for the defect's structures."]}}